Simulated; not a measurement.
{"series": "Interstitials in monolayer WSe₂ under 4% biaxial tension", "what_changes": "what is put in", "about": "These values are gathered from the members' own records, and the series may have further members that aren't given here. A pair of members is compared in the methods that have both. The methods disagree on it if two put it in opposite orders, each by more than any stated margin, and it's otherwise too close to tell if one is within that margin. Signs are counted likewise. A percentage is null where the mean size is within the margin. Agreement between methods doesn't show that they're right.", "quantities": [{"quantity": "the neutral defect's formation energy, with every element from its own phase, in eV", "methods_and_checks": ["Plane-wave DFT in our DFT code, of single defects or pairs in free-standing monolayers, in cells of 72 to 252 sites at Γ, with no spin–orbit coupling. Each charge's lowest shape and spin was searched for, and charged cells are corrected to a lone defect. HSE06, r²SCAN+rVV10 and rev-vdW-DF2 are relaxed on their own lattices. The screened hybrid, whose exact exchange follows the sheet's screening, is a single point on HSE06's structure. X_Y is X on a site of Y, v a vacancy, ad an adatom and i an interstitial. The levels missed their lab check, by about 15% of the gap against 12 that were measured on substrates, and ordered those no better than chance. HSE06's type of doping was right in 24 of 26 cases. No formation energy was checked against a measurement."], "members": [{"member": "H_i", "note": "The defect overlaps its images, so this value depends on the cell's size. In r²SCAN+rVV10 it moves by +0.25 eV from Γ to the zone's boundary. In r²SCAN+rVV10, rev-vdW-DF2 and r²SCAN+rVV10 in VASP a carrier spreads over the cell, unlike in HSE06. At the charge 0, r²SCAN+rVV10 has another shape or spin than HSE06, and rev-vdW-DF2 starts from that.", "HSE06": 1.13, "r²SCAN+rVV10": 1.04, "rev-vdW-DF2": 1.02}, {"member": "C_i", "HSE06": 3.18, "r²SCAN+rVV10": 3.1, "rev-vdW-DF2": 2.89}, {"member": "Ti_i", "HSE06": 0.85, "r²SCAN+rVV10": 0.97, "rev-vdW-DF2": 1.19}, {"member": "Ni_i", "note": "Its reservoir is a metal that HSE06 suits poorly.", "HSE06": 1.39, "r²SCAN+rVV10": 1.41, "rev-vdW-DF2": 1.36}, {"member": "Se_i", "note": "At the charge 0 the same atoms were 2.5 eV lower as another defect, in HSE06, which isn't counted.", "HSE06": 3.86, "r²SCAN+rVV10": 3.88, "rev-vdW-DF2": 3.76}, {"member": "W_i", "HSE06": 3.07, "r²SCAN+rVV10": 3.27, "rev-vdW-DF2": 3.3}], "agreement": {"margin": 0.1, "all methods": {"on_each_member's_sign": {"agree": 6, "disagree": 0}, "on_each_pair's_order": {"agree": 13, "disagree": 2}}, "r²SCAN+rVV10 against HSE06": {"on_each_member's_sign": {"agree": 6, "disagree": 0}, "on_each_pair's_order": {"agree": 13, "disagree": 1, "too_close_to_tell": 1}, "mean_difference": 0.0317, "mean_absolute_difference_as_percent_of_the_mean_size": 3.9, "mean_absolute_difference_in_changes_between_members_as_percent_of_their_mean_size": 9.0}, "rev-vdW-DF2 against HSE06": {"on_each_member's_sign": {"agree": 6, "disagree": 0}, "on_each_pair's_order": {"agree": 13, "disagree": 2}, "mean_difference": 0.00667, "mean_absolute_difference_as_percent_of_the_mean_size": 8.2, "mean_absolute_difference_in_changes_between_members_as_percent_of_their_mean_size": 18.5}}}, {"quantity": "the (+1/0) level, in eV above the middle of each method's own gap", "methods_and_checks": ["Plane-wave DFT in our DFT code, of single defects or pairs in free-standing monolayers, in cells of 72 to 252 sites at Γ, with no spin–orbit coupling. Each charge's lowest shape and spin was searched for, and charged cells are corrected to a lone defect. HSE06, r²SCAN+rVV10 and rev-vdW-DF2 are relaxed on their own lattices. The screened hybrid, whose exact exchange follows the sheet's screening, is a single point on HSE06's structure. X_Y is X on a site of Y, v a vacancy, ad an adatom and i an interstitial. The levels missed their lab check, by about 15% of the gap against 12 that were measured on substrates, and ordered those no better than chance. HSE06's type of doping was right in 24 of 26 cases. No formation energy was checked against a measurement."], "members": [{"member": "H_i", "note": "HSE06's gap is 1.49 eV. The defect overlaps its images, so this value depends on the cell's size. In r²SCAN+rVV10 it moves by +0.24 eV from Γ to the zone's boundary. In r²SCAN+rVV10, rev-vdW-DF2, r²SCAN+rVV10 with spin–orbit coupling and r²SCAN+rVV10 in VASP a carrier spreads over the cell, unlike in HSE06. At the charge 0, r²SCAN+rVV10 has another shape or spin than HSE06, and rev-vdW-DF2 starts from that.", "HSE06": 0.22, "screened hybrid": 0.25, "r²SCAN+rVV10": 0.14, "rev-vdW-DF2": 0.15}, {"member": "C_i", "note": "HSE06's gap is 1.49 eV.", "HSE06": -0.92, "screened hybrid": -0.88, "r²SCAN+rVV10": -0.89, "rev-vdW-DF2": -0.86}, {"member": "Ti_i", "note": "HSE06's gap is 1.49 eV.", "HSE06": -0.74, "screened hybrid": -0.68, "r²SCAN+rVV10": -0.69, "rev-vdW-DF2": -0.7}, {"member": "Ni_i", "note": "HSE06's gap is 1.49 eV.", "HSE06": -1.0, "screened hybrid": -0.97}, {"member": "Se_i", "note": "HSE06's gap is 1.49 eV. At the charge 0 the same atoms were 2.5 eV lower as another defect, in HSE06, which isn't counted.", "HSE06": -0.32, "screened hybrid": -0.27, "r²SCAN+rVV10": -0.26, "rev-vdW-DF2": -0.23}, {"member": "W_i", "note": "HSE06's gap is 1.49 eV.", "HSE06": -0.26, "screened hybrid": -0.26, "r²SCAN+rVV10": -0.3, "rev-vdW-DF2": -0.36}], "agreement": {"margin": 0.1, "all methods": {"on_each_member's_sign": {"agree": 6, "disagree": 0}, "on_each_pair's_order": {"agree": 13, "disagree": 0, "too_close_to_tell": 2}}, "screened hybrid against HSE06": {"on_each_member's_sign": {"agree": 6, "disagree": 0}, "on_each_pair's_order": {"agree": 13, "disagree": 0, "too_close_to_tell": 2}, "mean_difference": 0.035, "mean_absolute_difference_as_percent_of_the_mean_size": 6.1, "mean_absolute_difference_in_changes_between_members_as_percent_of_their_mean_size": 4.4}, "r²SCAN+rVV10 against HSE06": {"on_each_member's_sign": {"agree": 5, "disagree": 0}, "on_each_pair's_order": {"agree": 9, "disagree": 0, "too_close_to_tell": 1}, "mean_difference": 0.004, "mean_absolute_difference_as_percent_of_the_mean_size": 10.6, "mean_absolute_difference_in_changes_between_members_as_percent_of_their_mean_size": 13.4}, "rev-vdW-DF2 against HSE06": {"on_each_member's_sign": {"agree": 5, "disagree": 0}, "on_each_pair's_order": {"agree": 9, "disagree": 0, "too_close_to_tell": 1}, "mean_difference": 0.004, "mean_absolute_difference_as_percent_of_the_mean_size": 14.6, "mean_absolute_difference_in_changes_between_members_as_percent_of_their_mean_size": 18.5}}}, {"quantity": "the (0/-1) level, in eV above the middle of each method's own gap", "methods_and_checks": ["Plane-wave DFT in our DFT code, of single defects or pairs in free-standing monolayers, in cells of 72 to 252 sites at Γ, with no spin–orbit coupling. Each charge's lowest shape and spin was searched for, and charged cells are corrected to a lone defect. HSE06, r²SCAN+rVV10 and rev-vdW-DF2 are relaxed on their own lattices. The screened hybrid, whose exact exchange follows the sheet's screening, is a single point on HSE06's structure. X_Y is X on a site of Y, v a vacancy, ad an adatom and i an interstitial. The levels missed their lab check, by about 15% of the gap against 12 that were measured on substrates, and ordered those no better than chance. HSE06's type of doping was right in 24 of 26 cases. No formation energy was checked against a measurement."], "members": [{"member": "H_i", "note": "No such level was found in or near the gap."}, {"member": "C_i", "note": "No such level was found in or near the gap."}, {"member": "Ti_i", "note": "HSE06's gap is 1.49 eV.", "HSE06": 0.64, "screened hybrid": 0.71, "r²SCAN+rVV10": 0.67, "rev-vdW-DF2": 0.74}, {"member": "Ni_i", "note": "No such level was found in or near the gap."}, {"member": "Se_i", "note": "HSE06's gap is 1.49 eV. The defect overlaps its images, so this value depends on the cell's size. In r²SCAN+rVV10 it moves by +0.14 eV from Γ to the zone's boundary. At the charge 0 the same atoms were 2.5 eV lower as another defect, in HSE06, which isn't counted.", "HSE06": 0.84, "screened hybrid": 0.85, "r²SCAN+rVV10": 0.77}, {"member": "W_i", "note": "HSE06's gap is 1.49 eV. At the charge -1 the same atoms were 0.7 eV lower as another defect, in r²SCAN+rVV10's rough search, though against the neutral state the counted one then gained most of that in the main cell.", "HSE06": 0.76, "screened hybrid": 0.79, "r²SCAN+rVV10": 0.73, "rev-vdW-DF2": 0.76}], "agreement": {"margin": 0.1, "all methods": {"on_each_member's_sign": {"agree": 3, "disagree": 0}, "on_each_pair's_order": {"agree": 0, "disagree": 0, "too_close_to_tell": 3}}, "screened hybrid against HSE06": {"on_each_member's_sign": {"agree": 3, "disagree": 0}, "on_each_pair's_order": {"agree": 1, "disagree": 0, "too_close_to_tell": 2}, "mean_difference": 0.0367, "mean_absolute_difference_as_percent_of_the_mean_size": 4.9, "mean_absolute_difference_in_changes_between_members_as_percent_of_their_mean_size": 30.0}, "r²SCAN+rVV10 against HSE06": {"on_each_member's_sign": {"agree": 3, "disagree": 0}, "on_each_pair's_order": {"agree": 0, "disagree": 0, "too_close_to_tell": 3}, "mean_difference": -0.0233, "mean_absolute_difference_as_percent_of_the_mean_size": 5.8, "mean_absolute_difference_in_changes_between_members_as_percent_of_their_mean_size": 50.0}, "rev-vdW-DF2 against HSE06": {"on_each_member's_sign": {"agree": 2, "disagree": 0}, "on_each_pair's_order": {"agree": 0, "disagree": 0, "too_close_to_tell": 1}, "mean_difference": 0.05, "mean_absolute_difference_as_percent_of_the_mean_size": 7.1, "mean_absolute_difference_in_changes_between_members_as_percent_of_their_mean_size": 83.3}}}]}